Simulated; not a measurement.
{"formula": "Sc5ZrAu6", "space_group": "Immm", "property": "relaxed structure and formation energy", "method": {"name": "r²SCAN", "program": "our DFT code", "known_error": "On alloys and other crystals with few anions or none in our tests, it missed measured formation enthalpies by 0.05 eV per atom and volumes by 1.5% on average. Its competing phases and elements may have used any of our builds. Put on one zero, their energies agreed within 0.13 meV per atom in nine of ten, but about one magnetic run in fifty ended in another state."}, "notes": ["A learned potential took the relaxation's first steps, and DFT finished it. No distortion of lower symmetry was looked for, except any that an order of spins or orbitals brings, so the crystal may be unstable against one.", "The values with spin–orbit coupling rest on a further run, with no atom moved and the spins started along c. All the others leave it out. In our tests on six compounds, our DFT code and VASP differed by 0.01 eV per atom on average in the coupling's effect on the formation energy.", "The hull is built from a list of measured and predicted phases of these elements, in the same method. Most of those were relaxed by a learned potential and then loosely by DFT, which in a few left the potential's cell as it was.", "In our tests the cohesive energies of 22 transition metals missed by 0.4 eV per atom on average, and a compound carries its elements' errors in proportion.", "The states at the Fermi level are averaged over about 0.1 eV.", "A label such as Sc1 counts that element's sites, in the structure's order.", "The formation energy is relative to hcp Sc (ferromagnetic in r²SCAN, unlike the real metal; the moments lower that metal by about 40 meV per Sc atom), ω-Zr (lower in r²SCAN than its usual form) and fcc Au.", "Our list of phases has no other structure of this formula, so none was compared.", "r²SCAN can give a metal moments that are too large, or that the real one lacks, and can choose the wrong order."], "caution": "Some of these results are doubtful; see the notes after them.", "values": {"formation_energy_eV_per_atom": -0.792, "energy_above_hull_meV_per_atom": 25, "cohesive_energy_eV_per_atom": 4.66, "band_gap_eV": 0.0, "states_at_fermi_level_per_eV_per_atom": 0.67, "unenhanced_sommerfeld_coefficient_mJ_per_K2_per_mol_of_atoms": 1.59, "density_g_per_cm3": 10.68, "volume_Å3_per_atom": 19.41, "magnetic_order": "antiferromagnetic", "kind_of_order_is_decided_in_this_method": false, "net_moment_μB_per_formula_unit": 0.0, "formation_energy_with_spin_orbit_eV_per_atom": -0.828, "band_gap_with_spin_orbit_eV": 0.0, "states_at_fermi_level_with_spin_orbit_per_eV_per_atom": 0.68, "dimensions_of_bonding": 3, "is_polar": false, "nearest_neighbours_Å": {"Sc–Au": 2.82, "Zr–Au": 3.04}, "neighbours": {"Sc1": "8 Au (4 at 2.82 and 4 at 2.88 Å), 4 Sc at 3.41 Å and 2 Zr at 3.51 Å", "Sc2": "8 Au (2 at 2.92, 2 at 2.95 and 4 at 3.04 Å), 2 Zr at 3.20 Å and 4 Sc (2 at 3.37 and 2 at 3.52 Å)", "Sc3": "8 Au (4 at 2.87, 2 at 2.88 and 2 at 2.89 Å) and 6 Sc (2 at 3.37, 2 at 3.41 and 2 at 3.52 Å)", "Zr": "8 Au (4 at 3.04 and 4 at 3.08 Å) and 6 Sc (4 at 3.20 and 2 at 3.51 Å)", "Au1": "6 Sc (2 at 2.82, 2 at 2.89 and 2 at 2.92 Å), 5 Au (1 at 3.07 and 4 at 3.36 Å) and 2 Zr at 3.08 Å", "Au2": "7 Sc at 2.87 to 3.04 Å, 1 Zr at 3.04 Å and 5 Au (1 at 3.24, 2 at 3.28 and 2 at 3.36 Å)"}, "lowest_mixture_of_other_formulas": [{"formula": "Sc3ZrAu4", "space_group": "Cm", "share_of_atoms": 0.667, "formation_energy_eV_per_atom": -0.795, "structure_is_from": "our own calculations"}, {"formula": "ScAu", "space_group": "Cmcm", "share_of_atoms": 0.333, "formation_energy_eV_per_atom": -0.86, "structure_is_by_analogy": true}], "energy_above_that_mixture_meV_per_atom": 25}, "structure": {"cell": {"a": 4.735, "b": 7.024, "c": 14.01}, "sites": [["Sc", "2a", 0, 0, 0], ["Sc", "4i", 0, 0, 0.3462], ["Sc", "4j", 0.5, 0, 0.1749], ["Zr", "2d", 0.5, 0, 0.5], ["Au", "4h", 0, 0.2815, 0.5], ["Au", "8l", 0, 0.2306, 0.1698]], "relaxed_in": "r²SCAN", "before_relaxation": {"source": "a calculated one from the Alexandria database", "space_group": "Immm", "cell": {"a": 4.805, "b": 6.867, "c": 14.434}, "sites": [["Sc", "2a", 0, 0, 0], ["Sc", "4i", 0, 0, 0.3345], ["Sc", "4j", 0.5, 0, 0.1677], ["Zr", "2d", 0.5, 0, 0.5], ["Au", "4h", 0, 0.2587, 0.5], ["Au", "8l", 0, 0.2485, 0.1678]]}}, "notes_on_the_results": {"notes": ["The ScAu in the mixture lies 5 meV per atom below a measured form, which is in space group Pm-3m (COD 1510291).", "The magnetic order is undecided, since the lowest states are too close to rank with confidence."]}, "run_times": {"relaxation_and_ground_state": ["The learned potential PET-MAD, first guess at the structure, which DFT may not use (12 atoms): 14 s on 4 vCPUs (AMD EPYC).", "Our DFT code, r²SCAN single point, 4 runs (12 atoms): from 8 s (135 k-points, light settings) to 16 s (144 k-points, spin-polarised, light settings) on 4 vCPUs (AMD EPYC), summing to 54 s.", "Our DFT code, r²SCAN single point, 10 runs (spin-polarised): from 6 s (12 atoms, 192 k-points, light settings) to 94 s (48 atoms, 36 k-points, light settings) on 16 vCPUs, summing to 6.6 min.", "Our DFT code, r²SCAN relaxation (12 atoms, 160 k-points, spin-polarised, 8 steps): 53 s on 16 vCPUs (Intel Xeon).", "Our DFT code, r²SCAN single point with band energies (24 atoms, 240 k-points, bands at 168 k-points, spin-polarised): 89 s on 16 vCPUs (AMD EPYC).", "Our DFT code, r²SCAN single point with density of states (24 atoms, 36 k-points, 288-point k-mesh for the density of states, spin-polarised): 70 s on 16 vCPUs (Intel Xeon).", "Our DFT code, r²SCAN+SOC single point with density of states (24 atoms, 36 k-points, 288-point k-mesh for the density of states): 6.3 min on 16 vCPUs (Intel Xeon).", "Together these used 4.5 vCPU-hours."]}}